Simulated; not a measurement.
{"formula": "Co6Ni5Ir", "space_group": "Cmmm", "property": "Mössbauer parameters", "of": {"nucleus": "193Ir"}, "method": {"name": "r²SCAN", "program": "dft", "known_error": "These runs use the DFT code's usual PAW data, as the ground state did."}, "notes": ["The hyperfine field rests on the calculated magnetic order, leaves out its orbital and dipolar parts, which can be as large, and isn't given as a value. It has hardly been tested at this nucleus, and may be several times off.", "Spin–orbit coupling is left out, which can move the gradients at and beside Ir. In our tests it moved some heavy elements' by next to nothing, and Bi's in Bi₂Se₃ by over half.", "The gradients are those of the magnetic state, whose order, uneven filling of the orbitals or slight distortion can give a site a gradient or an asymmetry that the structure's symmetry forbids.", "The remaining notes are on the crystal's structure and ground state.", "r²SCAN puts the magnetic metals Cr, Fe and Co too low in energy beside many of their compounds, so one that has been made can seem unstable, most of all where that element is among its competing phases.", "The magnetic orders were compared without spin–orbit coupling, which is strong on Ir, and can change which is lowest.", "r²SCAN can give a metal moments that are too large, or that the real one lacks, and can choose the wrong order."], "structure": {"cell": {"a": 3.564, "b": 10.273, "c": 7.235}, "sites": [["Co", "4k", 0, 0, 0.2445], ["Co", "8n", 0, 0.3312, 0.2461], ["Ni", "2b", 0.5, 0, 0], ["Ni", "4i", 0, 0.1667, 0], ["Ni", "4j", 0, 0.1715, 0.5], ["Ir", "2c", 0.5, 0, 0.5]], "relaxed_in": "r²SCAN", "starting_structure": "a calculated one from the Alexandria database"}, "values": {"sites": {"Ir": {"isomer_shift_mm_per_s": 0.96, "quadrupole_splitting_mm_per_s": -0.3, "Vzz_1e21_V_per_m2": -1.93, "asymmetry": 0.0, "Vzz_axis": "along c", "contact_hyperfine_field_T": null}}}, "ground_state": {"method": "r²SCAN", "program": "dft", "energy_above_hull_meV_per_atom": 21, "magnetic_order": "ferromagnetic"}, "notes_on_the_results": {"notes": ["The parameters are for atoms at rest. Velocities are for the γ ray of 73 keV. The splitting has the sign of eQVzz, for the ground level's tabulated quadrupole moment Q of +751 mb (Stone, IAEA, INDC(NDS)-0833, 2021).", "At Ir, a coarser mesh of k-points changes the quadrupole splitting by 0.06 mm/s.", "At Ir the calculation gives a contact hyperfine field of −92.5 T, counted as positive along the crystal's net spin moment.", "By Löwdin's projections in the DFT code, Ir's d orbitals hold 8.14 electrons, and dxy + dx²−y² − (dxz + dyz)/2 − dz² is +0.03, with z along the axis of Vzz. These counts move charge from anions to cations, so they compare only between sites with like neighbours, and to about 0.03 electron. A positive imbalance makes Vzz more positive, but uneven p orbitals, which aren't counted, often outweigh it.", "The isomer shift is against Ir metal, from the density at the nucleus by a straight line that is fitted to the measured shifts of 7 sites. So few sites make the known error itself unsure, and five of them are complex ions, which we calculated in salts of our own choice."]}, "run_times": {"this_property": ["r²SCAN single point with electric field gradients (12 atoms, 1,500 k-points, spin-polarised): 1.8 min on 16 vCPUs (Intel Xeon).", "r²SCAN single point with electric field gradients on a coarser k-mesh as a check (12 atoms, 750 k-points, spin-polarised): 94 s on 16 vCPUs (Intel Xeon).", "r²SCAN single point (12 atoms, 750 k-points, spin-polarised): 93 s on 16 vCPUs (Intel Xeon).", "Together these used 79 vCPU-minutes."]}}